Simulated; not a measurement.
{"formula": "Cu2V2O7", "space_group": "C2/c", "property": "relaxed structure and formation energy", "method": {"name": "r²SCAN", "program": "dft", "known_error": "On oxides and halides in our tests, it missed measured formation enthalpies by 0.07 eV per atom and volumes by 1% on average. Its competing phases and elements may have used any of our builds. Put on one zero, their energies agreed within 0.13 meV per atom in nine of ten, but about one magnetic run in fifty ended in another state."}, "notes": ["The hull is built from a list of measured and predicted phases of these elements, in the same method. Most of those were relaxed by a learned potential and then loosely by DFT, which in a few left the potential's cell as it was.", "In our tests the cohesive energies of 22 transition metals missed by 0.4 eV per atom on average, and a compound carries its elements' errors in proportion.", "A label such as O1 counts that element's sites, in the structure's order.", "A crystal with this formula and space group has been made, but this one began from another, predicted structure, and needn't have the same arrangement of atoms.", "The formation energy is relative to fcc Cu, bcc V and O₂ molecules.", "r²SCAN can choose the wrong magnetic order, or give one to a crystal that really has none."], "caution": "Some of these results are doubtful; see the notes after them.", "structure": {"cell": {"a": 7.638, "b": 10.344, "c": 6.947, "beta": 104.21}, "sites": [["Cu", "8f", 0.2185, 0.0156, 0.0455], ["V", "8f", 0.2112, 0.2437, 0.7045], ["O", "4e", 0, 0.7113, 0.25], ["O", "8f", 0.1387, 0.1774, 0.1231], ["O", "8f", 0.1872, 0.3509, 0.4875], ["O", "8f", 0.2106, 0.0754, 0.7846]], "relaxed_in": "r²SCAN", "before_relaxation": {"source": "a calculated one from the Alexandria database", "space_group": "C2/c", "cell": {"a": 7.809, "b": 10.484, "c": 7.033, "beta": 103.85}, "sites": [["Cu", "8f", 0.2206, 0.0156, 0.0479], ["V", "8f", 0.2112, 0.2428, 0.7045], ["O", "4e", 0, 0.7153, 0.25], ["O", "8f", 0.1421, 0.1762, 0.12], ["O", "8f", 0.1874, 0.3514, 0.4862], ["O", "8f", 0.2157, 0.0734, 0.7877]]}}, "values": {"formation_energy_eV_per_atom": -1.833, "energy_above_hull_meV_per_atom": 54, "cohesive_energy_eV_per_atom": 5.2, "band_gap_eV": 0.96, "gap_is_direct": false, "least_direct_gap_eV": 1.07, "density_g_per_cm3": 4.26, "volume_Å3_per_atom": 12.09, "magnetic_order": "antiferromagnetic", "kind_of_order_is_decided_in_this_method": true, "net_moment_μB_per_formula_unit": 0.0, "dimensions_of_bonding": 3, "is_polar": false, "nearest_neighbours_Å": {"V–O": 1.66, "Cu–O": 1.89}, "neighbours": {"Cu": "4 O (1 at 1.89, 2 at 1.90 and 1 at 1.92 Å) [CuO₄ square, angles 76 to 96°]", "V": "5 O at 1.66 to 1.96 Å [distorted VO₅ square pyramid]", "O1": "2 V at 1.78 Å (150° apart)", "O2": "1 V at 1.66 Å and 1 Cu at 1.90 Å (V–O–Cu 115°)", "O3": "2 V at 1.84 and 1.96 Å and 1 Cu at 1.89 Å", "O4": "1 V at 1.83 Å and 2 Cu at 1.90 and 1.92 Å"}, "shortest_distances_of_other_pairs_Å": {"Cu–V": 2.91, "V–V": 3.04, "Cu–Cu": 3.26}, "lowest_mixture_of_other_formulas": [{"formula": "Cu3V2O8", "space_group": "P2_1/c", "share_of_atoms": 0.591, "formation_energy_eV_per_atom": -1.714, "structure_is_from": "the Materials Project"}, {"formula": "CuV2O6", "space_group": "P-1", "share_of_atoms": 0.409, "formation_energy_eV_per_atom": -2.122, "structure_is_from": "the Materials Project"}], "energy_above_that_mixture_meV_per_atom": 48}, "measured": ["Measured: band gap 2.22 eV (powder, diffuse reflectance).", "Measured: band gap 1.91 eV (optical absorption edge).", "Measured: density 3.86 g/cm³ (β (ziesite), measured specific gravity, synthetic).", "Measured: density 3.869 g/cm³ (β (ziesite), calculated from X-ray cell).", "Measured: optical gap 1.91 eV (at 0.11 GPa, at room temperature, by optical absorption, on a single crystal).", "Measured: volume 13.30 Å³/atom (diffraction)."], "notes_on_the_results": {"notes": ["DFT reaches this structure both by itself and after a learned potential has taken the relaxation's first steps. No distortion of lower symmetry was looked for, except any that an order of spins or orbitals brings, so the crystal may be unstable against one.", "Through its 4 O, Cu shares an edge with 1 V, and corners with 2 Cu (Cu–O–Cu 132°) and 3 V. Through its 5 O, V shares edges with 1 Cu and 1 V, and corners with 3 Cu and 1 V (V–O–V 150°).", "The crystal lies 54 meV per atom above another structure of this formula, a measured one (COD 9009357) in space group C2/c too but with its atoms arranged differently. That structure has a formation energy of −1.888 eV per atom and 13.2 Å³ per atom, and is listed with 22 atoms in its primitive cell. On its own mesh of k-points, that structure's gap is 1.3 eV in r²SCAN (a full calculation may find another magnetic order, and a gap that differs by about 1 eV).", "The band gap is indirect, from the zone-boundary point k = (0, 1, 0.5) to Γ. The least direct gap lies at the zone-boundary point k = (0, 1, 0.5). Here k is in the reciprocal axes of the conventional cell.", "Without a U, the gap in r²SCAN of a compound with moments on an open d shell can be several times too narrow."]}, "run_times": {"relaxation_and_ground_state": ["The learned potential PET-OMat, first guess at the structure, which DFT may not use (22 atoms): 15 s on 4 vCPUs (Intel Xeon).", "r²SCAN single point, 3 runs (22 atoms): from 13 s (84 k-points, light settings) to 22 s (36 k-points, spin-polarised) on 4 vCPUs (AMD EPYC), summing to 57 s.", "r²SCAN single point, 18 runs (spin-polarised): from 11 s (22 atoms, 84 k-points, light settings) to 36 s (22 atoms, 160 k-points) on 16 vCPUs (AMD EPYC), summing to 6.6 min.", "r²SCAN relaxation, 4 runs (22 atoms, spin-polarised): from 19 s (36 k-points, 8 steps) to 50 s (84 k-points, 8 steps) on 16 vCPUs (AMD EPYC), summing to 2.0 min.", "r²SCAN single point with band energies, 3 runs (22 atoms, 160 k-points, spin-polarised): from 40 s (bands at 39 k-points) to 89 s (bands at 169 k-points) on 16 vCPUs (AMD EPYC), summing to 3.0 min.", "Together these used 3.2 vCPU-hours."]}}